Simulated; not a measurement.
{"formula": "ZnBeTe2", "space_group": "Pmn2_1", "property": "point defect", "of": {"defect": "interstitial Be"}, "method": {"name": "r²SCAN+rVV10 supercell at one k-point, searched from several starting structures in PBEsol, corrected for its size, and set against HSE06's band edges", "program": "VASP 6.6.1, with our DFT code for the band edges and the permittivity, and pydefect 0.10.1 for the correction"}, "notes": ["Charges from +2 to −2 were calculated, in a supercell of 48 atoms whose images lie 9.9 Å apart. There, at one mean-value k-point, away from Γ, VASP relaxed 32 defect structures with PBEsol, and then, with r²SCAN+rVV10, the best at each charge that the defect held. A relaxation stops, often at its first step in the second functional, once it is predicted to gain under 4 meV more in the first or 8 meV in the second, and that gain is counted. One that runs out of steps may have up to 50 meV left. The size correction (after Kumagai and Oba) uses a static permittivity of 9.0 to 9.3 by axis.", "The remaining notes are on the crystal's structure and ground state.", "The gap in r²SCAN+rVV10 is typically 20 to 30% too narrow, by our tests.", "With spin–orbit coupling a gap in r²SCAN+rVV10 is usually too narrow, so it needn't be nearer the real one than the gap without."], "structure": {"cell": {"a": 4.121, "b": 7.19, "c": 6.796}, "sites": [["Zn", "2a", 0, 0.0901, 0], ["Be", "2a", 0, 0.4222, 0.4972], ["Te", "2a", 0, 0.1013, 0.3837], ["Te", "2a", 0, 0.4316, 0.8623]], "relaxed_in": "r²SCAN+rVV10", "starting_structure": "a calculated one from the Alexandria database"}, "values": {"host_band_gap_eV": 2.57, "stable_charges": [2, 1, 0, -2], "transition_levels": [{"charges": "+2/+1", "above_valence_band_eV": 0.56, "below_conduction_band_eV": 2.01}, {"charges": "+1/0", "above_valence_band_eV": 0.92, "below_conduction_band_eV": 1.65}, {"charges": "0/-2", "above_valence_band_eV": 2.24, "below_conduction_band_eV": 0.33}], "formation_energy_with_fermi_level_at_valence_band_top_eV": {"+2": 1.05, "+1": 1.6, "0": 2.53, "-1": 5.31, "-2": 7.0}, "formation_energy_with_fermi_level_in_mid_gap_eV": 2.53, "growth_for_these_energies": {"favours_the_defect": "most", "chemical_potentials_from_elements_at_0_K_eV": {"Be": 0.0}, "in_equilibrium_with": ["the phases into which the crystal would decompose, in its place", "elemental Be"]}, "opposite_growth": {"chemical_potentials_from_elements_at_0_K_eV": {"Be": -0.92}, "in_equilibrium_with": ["the phases into which the crystal would decompose, in its place", "elemental Te", "solid BeTe from the Materials Project"], "adds_to_formation_energy_eV": 0.92}, "unpaired_electrons": {"+2": 0, "+1": 1, "0": 0, "-2": 0}, "capture_of_a_carrier": {"charge_before": 1, "captures": "electron", "zero_phonon_line_eV": 1.65, "relaxation_energy_eV": 0.16, "mean_phonon_energy_meV": 37, "huang_rhys_factor": null, "classical_barrier_to_nonradiative_capture_eV": null, "emission_peak_if_radiative_eV": 1.49, "emission_width_at_300_K_eV": 0.23}}, "ground_state": {"method": "r²SCAN+rVV10", "program": "our DFT code", "energy_above_hull_meV_per_atom": 24, "magnetic_order": "none"}, "notes_on_the_results": {"notes": ["Aligned by the mean electrostatic potential, HSE06's valence-band top lies 0.27 eV below r²SCAN+rVV10's, and its conduction-band bottom 0.21 eV above r²SCAN+rVV10's, whose gap is 2.10 eV with the supercell's settings. These values leave out spin–orbit coupling, which narrows the ground state's gap by 0.25 eV. Unless it is said below, a deep level stays put while those edges move, so its depth changes by that edge's shift.", "The level (0/−2) takes more than one electron at once (negative U), and there the charge −1 lies 0.55 eV higher.", "At a charge of +2, it has 3 Te at 2.36 to 2.39 Å, 2 Be at 2.62 Å and 1 Zn at 2.66 Å. At a charge of +1, with one unpaired electron and 45% of the atoms' spin on one Zn, it has 4 Te at 2.47 to 2.51 Å and 1 Zn at 2.66 Å, and one Zn atom has moved 2.6 Å away from it. At a charge of 0, it has 4 Te at 2.47 to 2.52 Å and 1 Zn at 2.65 Å, and one Zn atom has moved 2.7 Å away from it. At a charge of −2, it has 1 Be at 2.24 Å, 2 Zn at 2.32 to 2.70 Å and 3 Te at 2.49 Å, and one Zn atom has moved 3.2 Å off its site.", "These energies put the crystal 24 meV per atom above its competing phases of other formulas, which is within the functional's error, so it is taken as level with them, which narrows the chemical potentials' range or fixes them.", "At a charge of +1 the defect can capture an electron from the conduction-band bottom, which frees 1.65 eV. The atoms then move, and give 0.16 eV to phonons, so the emission peaks at 1.49 eV. Of that relaxation, 0.06 eV is the correction for the cell's size, mostly for the ions' polarisation beyond it. The motion and its forces are only those within the cell. By the forces that set off that motion, the phonons' mean energy is 37 meV. That makes the band 0.18 eV wide at half its height in the cold, and 0.23 eV at 300 K. The classical barrier to capture and the Huang–Rhys factor are too sensitive to the small forces that were left on the initial structure to be given. Any error in HSE06's gap passes into these energies. Stiff modes rule the phonons' mean energy, so a Huang–Rhys factor made from it would be a lower bound. In our tests in GaN, this method's emission peaks were 0.15 to 0.9 eV too low.", "At a charge of −2 the defect has more electrons than its kind usually holds. The extra electrons may be trapped on the host's atoms beside it, and no run shows whether they would be lower if trapped far away. At a charge of −2, besides the usual starting structures, one of the structures began with this Be in the void that the usual ones gave it at a charge of 0, and one in another void that was used for the positive charges. In PBEsol and r²SCAN+rVV10 together, no such starting structure gave a clearly lower state that holds its charge. At −2, r²SCAN+rVV10 relaxed more than one structure, and the first was kept unless another lay over 0.05 eV lower, both with and without the size correction. At charges of +2, 0 and −2, twelve of the structures began with this Be exchanged with a nearby Zn. Low-lying results were relaxed at neighbouring charges too. The promising ones were relaxed with r²SCAN+rVV10 too, and were to count only where they lay over 0.05 eV below the best other structure. In VASP's runs with r²SCAN+rVV10, those led to a lower structure than the rest of the search did, by 0.50 eV at +1, 0.54 eV at 0 and 0.45 eV at −2. At +1, 0 and −2 this Be has taken the place of one Zn, and lies 0.04 to 1.06 Å from that site. So the defect is there really Be on Zn's site, with an interstitial Zn 2.65 to 2.70 Å away. At +1 that Zn has 3 Be at 2.61 to 2.66 Å, 6 Te at 2.88 to 3.09 Å and 2 Zn at 3.35 Å. No barrier between the forms was calculated, so a higher one may persist, with other levels. Not every stable charge has that form, and a level between two forms holds only in equilibrium, since the atoms have to change places. Once this Be has the site of one Zn, and that atom lies about 4.5 Å away or more, the two are taken as separate defects, and aren't counted here. Those may together cost less.", "Where this defect's charge is −1 or −2, an atom has left its site, or a carrier lies some way off, so the defect has no clear centre. The size correction's point charge is then put at whichever of several places, among the defect's parts, makes the correction largest. One point charge describes so extended a defect only roughly, so those energies and their levels are less sure.", "Each charge's spin was chosen at a k-point that splits degenerate levels, and in PBEsol unless another came close there, so a higher one may be the true one. Only its likeliest places were calculated, so a lower one may have been missed. Only the nearest neighbours are listed, so longer bonds may be left out. HSE06 often makes so wide a gap too narrow, by a few tenths of an eV or, in the widest, by over 2 eV, so levels may lie further from one edge or both than is given, and one just inside the true gap may be missed. The edges' error also passes into the formation energies of charged states, and of those with a shallow or localised carrier."], "on_the_method": {"known_error": "This sort of defect wasn't checked systematically, but donors' levels deeper than 0.1 eV were 0.4 eV from measured ones on average, and anion vacancies' 0.6 eV; formation energies were 0.5 eV off for Schottky and Frenkel pairs, nearly all in halides, and a like calculation of neutral oxygen vacancies was 0.8 eV off."}}, "run_times": {"this_property": ["Our DFT code, r²SCAN single point, 2 runs (8 atoms): 4 s (54 k-points) and 10 s (180 k-points) on 4 vCPUs (AMD EPYC).", "Our DFT code, r²SCAN single point with band energies, 4 runs (8 atoms, 54 k-points): from 6 s (bands at 7 k-points) to 14 s (bands at 78 k-points) on 4 vCPUs (AMD EPYC), summing to 34 s.", "Our DFT code, HSE06 single point with band energies (8 atoms, 54 k-points, bands at 3 k-points): 48 s on 16 vCPUs (AMD EPYC).", "Our DFT code, r²SCAN single point with band energies (8 atoms, 108 k-points, bands at 4 k-points): 16 s on 4 vCPUs (AMD EPYC).", "Our DFT code, r²SCAN DFPT Γ-point phonons, permittivity and Born charges with their ground state (8 atoms, 72 k-points, further k-points of its own for the field's response): 38 s on 16 vCPUs (AMD EPYC).", "pydefect, finite-size charge corrections, 33 runs: 2 to 5 s each on 4 vCPUs, summing to 95 s.", "Its runs, timed or not, include those on the perfect crystal, and any on an element, but not those behind its hull of competing phases."]}}